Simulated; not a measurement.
{"formula": "Ba4In2Te2Se5", "space_group": "P4/mbm", "property": "point defect", "of": {"defect": "interstitial H"}, "method": {"name": "HSE06 supercell at one k-point, with the atoms held where r²SCAN+rVV10 left them after a search in PBEsol, and corrected for its size", "program": "VASP 6.6.1, with our DFT code for the band gap and the permittivities, and pydefect 0.10.1 for the correction", "known_error": "Hydrogen's levels were 0.09 eV from measured ones on average in eight semiconductors."}, "notes": ["Charges from +1 to −1 were calculated, in a supercell of 52 atoms whose images lie 12.2 Å apart. There, at one mean-value k-point, away from Γ, VASP relaxed 13 defect structures with PBEsol, and then, with r²SCAN+rVV10, the best at each charge that the defect held. A relaxation stops, often at its first step in the second functional, once it is predicted to gain under 4 meV more in the first or 8 meV in the second, and that gain is counted. One that runs out of steps may have up to 50 meV left. The size correction (after Kumagai and Oba) uses a static permittivity of 13.3 to 14.2 by axis.", "Only its likeliest places were calculated, so a lower one may have been missed. Only the nearest neighbours are listed, so longer bonds may be left out.", "The remaining notes are on the crystal's structure and ground state.", "The gap in r²SCAN+rVV10 is typically 20 to 30% too narrow, by our tests.", "With spin–orbit coupling a gap in r²SCAN+rVV10 is usually too narrow, so it needn't be nearer the real one than the gap without."], "caution": "Some of these results are doubtful; see the notes after them.", "values": {"host_band_gap_eV": 2.67, "stable_charges": [1, -1], "transition_levels": [{"charges": "+1/-1", "above_valence_band_eV": 1.91, "below_conduction_band_eV": 0.76}]}, "structure": {"cell": {"a": 8.605, "c": 11.338}, "sites": [["Ba", "4e", 0, 0, 0.2867], ["Ba", "4g", 0.155, 0.655, 0], ["In", "4f", 0, 0.5, 0.345], ["Te", "4h", 0.1815, 0.6815, 0.5], ["Se", "2a", 0, 0, 0], ["Se", "8k", 0.3408, 0.8408, 0.1977]], "relaxed_in": "r²SCAN+rVV10", "starting_structure": "a calculated one from the Materials Project"}, "ground_state": {"method": "r²SCAN+rVV10", "program": "our DFT code", "energy_above_hull_meV_per_atom": 0, "magnetic_order": "none"}, "notes_on_the_results": {"notes": ["VASP then ran HSE06 on four of the defect's structures and on the perfect cell, with the atoms held. Those are the states that were stable in r²SCAN or might become so, and the hybrid hasn't tested any other charge. The valence-band top is the perfect cell's highest level, moved by r²SCAN's step from its k-point to the true top, and the gap of 2.7 eV is HSE06's by our DFT code. These values leave out spin–orbit coupling, which narrows the ground state's gap by 0.14 eV.", "As the Fermi level rises through the gap, the defect's charge goes from +1 to −1. (+1/−1) lies 1.91 eV above the valence-band top and 0.76 eV below the conduction-band bottom. It takes more than one electron at once (negative U), and there the charge 0 lies 0.48 eV higher.", "Counting from the valence-band top, the study from r²SCAN+rVV10's energies, in the same gap, has (+1/−1) at 1.84 eV.", "At a charge of +1, it has 1 Se at 1.51 Å. At a charge of −1, it has 1 In at 1.89 Å and 2 Ba at 2.62 Å.", "HSE06 often makes so wide a gap too narrow, by a few tenths of an eV or, in the widest, by over 2 eV, so levels may lie further from one edge or both than is given, and one just inside the true gap may be missed.", "The remaining notes are on the crystal's structure and ground state.", "The ground state's band edges weren't searched for again with spin–orbit coupling, so its gap with that may be too wide."]}, "run_times": {"this_property": ["Our DFT code, r²SCAN single point, 2 runs (26 atoms): 15 s (18 k-points) and 37 s (54 k-points) on 4 vCPUs (Intel Xeon 6975P-C).", "Our DFT code, r²SCAN single point with band energies, 3 runs (26 atoms, 18 k-points): from 27 s (bands at 4 k-points) to 97 s (bands at 16 k-points) on 4 vCPUs, summing to 2.8 min.", "Our DFT code, r²SCAN single point with band energies (26 atoms, 18 k-points, bands at 25 k-points): 4 s on one H100 GPU.", "Our DFT code, HSE06 single point with band energies (26 atoms, 18 k-points, bands at 3 k-points): 3.9 min on 32 vCPUs (AMD EPYC).", "Our DFT code, r²SCAN single point with band energies (26 atoms, 32 k-points, bands at 4 k-points): 33 s on 4 vCPUs (Intel Xeon 6975P-C).", "Our DFT code, r²SCAN DFPT Γ-point phonons, permittivity and Born charges with their ground state (26 atoms, 36 k-points, further k-points of its own for the field's response): 2.1 min on 16 vCPUs (AMD EPYC).", "pydefect, finite-size charge corrections, 20 runs: 2 to 4 s each on 4 vCPUs (AMD EPYC), summing to 43 s.", "Its runs, timed or not, include those on the perfect crystal, and the semilocal search for the defect's structures."]}}